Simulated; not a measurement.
{"formula": "KEuPSe4", "space_group": "P2_1/m", "property": "relaxed structure and ground state", "method": {"name": "RPBE", "program": "dft", "in_general": "The crystal is relaxed with density functional theory in a plane-wave PAW code, using RPBE, a GGA functional, with spin. DFT starts from a learned potential's guess (PET-MAD or PET-OMat) where that lies near the starting structure, and from the starting structure too where the guess goes far. A few collinear magnetic orders are tried wherever a moment survives, and the relaxation keeps the starting symmetry unless such an order lowers it. All this is at 0 K, for perfectly ordered crystals, without zero-point energy, spin–orbit coupling, a Hubbard U or long-range dispersion forces."}, "notes": ["Eu's 4f electrons are in the valence. Functionals often place such levels poorly, and we haven't tested RPBE on them."], "structure": {"cell": {"a": 7.129, "b": 7.165, "c": 9.564, "beta": 106.98}, "sites": [["K", "2e", 0.2614, 0.25, 0.4395], ["Eu", "2e", 0.2651, 0.25, 0.9503], ["P", "2e", 0.7081, 0.25, 0.8183], ["Se", "2e", 0.8835, 0.25, 0.0538], ["Se", "2e", 0.8999, 0.25, 0.6706], ["Se", "4f", 0.5049, 0.4981, 0.7768]], "relaxed_in": "RPBE", "starting_structure": "a measured one from the Crystallography Open Database", "before_relaxation": {"space_group": "P2_1/m", "cell": {"a": 6.847, "b": 6.952, "c": 9.044, "beta": 107.68}, "sites": [["K", "2e", 0.2265, 0.25, 0.4305], ["Eu", "2e", 0.2713, 0.25, 0.9525], ["P", "2e", 0.6985, 0.25, 0.8037], ["Se", "2e", 0.8702, 0.25, 0.0529], ["Se", "2e", 0.9007, 0.25, 0.655], ["Se", "4f", 0.4951, 0.5018, 0.7558]]}}, "values": {"volume_Å3_per_atom": 33.37, "density_g_per_cm3": 3.82, "formation_energy_eV_per_atom": -0.95, "band_gap_eV": 0.15, "least_direct_gap_eV": 0.16, "magnetic_order": "antiferromagnetic", "net_spin_moment_μB_per_formula_unit": 0.0, "largest_atomic_spin_moment_μB": 6.83}, "measured": ["Measured at 173 K: a = 6.847 Å, b = 6.952 Å, c = 9.044 Å and β = 107.68° (Aitken et al., Inorganic Chemistry, 2000; COD 4320829). The relaxed volume is 13.9% larger. In the measured cell, the relaxed fractional coordinates put every atom within 0.23 Å of its measured place."], "notes_on_the_results": {"notes": ["Relaxed KEuPSe₄: space group P2_1/m, 14 atoms in the primitive cell, 33.37 Å³ per atom, 3.82 g/cm³", "Neighbours: K has 8 Se at 3.51 to 3.88 Å [1 more Se at 4.44 Å]. Eu has 8 Se (6 at 3.14 to 3.24 and 2 at 3.73 Å) [1 more Se at 4.23 Å]. P has 4 Se (2 at 2.23 and 2 at 2.25 Å). Se1 has 1 P at 2.23 Å, 3 Eu (1 at 3.16 and 2 at 3.73 Å) and 1 K at 3.88 Å. Se2 has 1 P at 2.23 Å, 1 Eu at 3.14 Å and 3 K (2 at 3.82 and 1 at 3.85 Å). Se3 has 1 P at 2.25 Å, 2 Eu at 3.20 and 3.24 Å and 2 K at 3.51 and 3.65 Å. The shortest Eu–P distance is 3.73 Å and K–P 4.07 Å.", "DFT ends in this structure both from the starting structure and from a learned potential's guess.", "Formation energy: −0.950 eV per atom, from bcc K (space group Im-3m), hcp Eu (space group P6_3/mmc, ferromagnetic in RPBE; RPBE puts this form 24 meV per atom lower than bcc Eu), black P (space group Cmce; measured enthalpies usually start from red P or else from white P, which lies higher) and trigonal Se (space group P3_121).", "Magnetism: undecided, since the lowest states are too close to rank with confidence. One has a net moment of 7.0 μB per formula unit, and the results here are for another, which is antiferromagnetic, with no net moment. Spins are opposed in half of the Eu–Eu pairs at 4.81 Å and in half at 5.49 Å. The spins form (010) layers 3.6 Å apart, two up and two down. The pairs that Se bridges at over 140° are Eu–Se–Eu at 7.16 Å (147°), all opposed. The moments within atomic spheres, whose radii are about 0.4 of each atom's shortest bond and so grow with it, are Eu ±6.83 μB.", "This is the lowest state found from ten collinear starts. On the structure relaxed from parallel spins, rougher runs with fewer k-points give the states these energies in meV per Eu, by the share of Eu–Eu pairs that are opposed: this order (half at 4.81 Å, half at 5.49 Å, none at 7.13 Å, all at 7.16 Å and half at 9.07 Å), −0.8; half at 4.81 Å, half at 5.49 Å, all at 7.13 Å, all at 7.16 Å and half at 9.07 Å, −0.7; none at 4.81 Å, all at 5.49 Å, all at 7.13 Å, none at 7.16 Å and none at 9.07 Å, −0.6; none at 4.81 Å, all at 5.49 Å, all at 7.13 Å, none at 7.16 Å and all at 9.07 Å, −0.5; parallel, 0. With the full k-points, and relaxed only where that promised a gain, this state lies 0.8 meV per Eu below parallel spins. Relaxing this order promised next to no gain, so its structure is the one to which the parallel start relaxed. The list leaves out further states, from −0.1 up.", "Band gap (RPBE): 0.15 eV, indirect. The least direct gap is 0.16 eV. That is in the zone of the magnetic cell, which is twice as large as the crystal's primitive cell and folds its bands."]}, "run_times": {"this_calculation": ["RPBE single point, 2 runs (14 atoms, 24 k-points, spin-polarised): 31 s each on 4 vCPUs (AMD EPYC).", "RPBE single point, 17 runs (spin-polarised): from 12 s (28 atoms, 40 k-points, light settings) to 77 s (14 atoms, 200 k-points) on 16 vCPUs, summing to 7.6 min.", "RPBE relaxation, 3 runs (14 atoms, spin-polarised): from 9 s (36 k-points, 2 steps) to 87 s (96 k-points, 7 steps) on 16 vCPUs (AMD EPYC), summing to 2.3 min.", "RPBE single point with band energies, 2 runs (28 atoms, 96 k-points, spin-polarised): 90 s (bands at 88 k-points) and 3.2 min (bands at 128 k-points) on 16 vCPUs (AMD EPYC).", "Together these used 4.0 vCPU-hours."]}}